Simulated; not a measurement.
{"material": "amorphous Ta₇₅Ba₁₃Ge₁₂ oxide", "nominal_atomic_percent": {"Ba": 4.01, "Ge": 3.7, "O": 69.18, "Ta": 23.11}, "how_its_cells_were_made": "The learned potential PET-MAD-S 1.6 cooled 6 melts of about 101 atoms (starting temperature 4200 to 4500 K) at 93 to 98 K/ps, with its pressure corrected to DFT's, to 45% of their starting temperature, and then to 300 K in a few ps. VASP, in r²SCAN+rVV10 without spin, then relaxed each glass's atoms and volume at 0 K. Springs kept the hot anions from pairing. So fast a quench leaves more disorder than a real glass has, and the composition may really crystallise or unmix.", "cell": "Number 2 of 6. One cell's values scatter about the glass's.", "atoms_in_the_cell": {"Ba": 4, "Ge": 4, "O": 72, "Ta": 24}, "structure": {"method": "A learned potential's quench, last relaxed in r²SCAN+rVV10 by our DFT code.", "cubic_cell_side_angstrom": 11.318, "positions_angstrom": {"Ba": [[9.22, 3.56, 0.68], [5.5, 8.29, 4.37], [0.39, 5.43, 5.23], [5.19, 0.74, 5.62]], "Ge": [[5.26, 9.74, 8.53], [8.35, 6.0, 3.75], [7.75, 0.35, 8.37], [5.03, 8.57, 11.1]], "O": [[6.73, 10.35, 7.73], [2.43, 4.0, 6.22], [3.91, 10.88, 8.68], [4.24, 0.74, 11.3], [4.39, 4.35, 4.21], [4.57, 8.95, 6.99], [2.91, 3.4, 9.82], [9.13, 4.38, 3.98], [3.45, 5.94, 8.92], [10.34, 8.57, 1.37], [0.39, 10.52, 1.1], [0.69, 0.54, 6.56], [2.42, 5.17, 0.64], [0.34, 8.53, 4.7], [2.4, 0.67, 1.77], [8.05, 3.26, 9.61], [4.63, 8.23, 9.33], [9.49, 2.58, 6.3], [0.74, 11.08, 3.6], [8.05, 1.65, 2.7], [0.17, 2.95, 10.8], [3.02, 6.5, 6.12], [0.57, 2.84, 7.79], [9.43, 0.5, 8.03], [10.99, 9.19, 9.8], [4.58, 6.69, 0.01], [3.98, 9.37, 0.94], [6.92, 4.46, 2.36], [6.85, 2.8, 4.71], [2.51, 3.11, 2.72], [6.96, 10.57, 4.18], [0.09, 1.94, 1.95], [9.59, 9.55, 3.67], [7.44, 6.94, 2.59], [9.1, 5.48, 6.47], [4.92, 3.49, 7.04], [0.62, 5.43, 8.98], [9.7, 6.96, 4.27], [5.4, 6.26, 6.78], [5.44, 1.77, 9.5], [3.13, 1.71, 7.62], [7.61, 5.65, 0.07], [4.72, 6.41, 2.65], [2.76, 1.36, 4.85], [8.51, 9.02, 10.51], [6.06, 10.96, 1.46], [7.06, 5.67, 4.95], [1.11, 7.23, 10.82], [10.7, 7.62, 7.21], [4.96, 1.54, 2.85], [9.54, 0.71, 4.53], [5.51, 4.44, 9.77], [1.83, 0.93, 10.19], [0.55, 2.58, 4.77], [4.08, 10.33, 3.61], [7.98, 7.99, 6.05], [1.87, 8.05, 8.2], [6.55, 7.88, 0.45], [9.77, 10.14, 6.25], [1.4, 8.16, 2.28], [9.8, 6.74, 9.85], [1.95, 5.78, 3.03], [5.82, 10.05, 10.29], [6.62, 2.27, 0.75], [10.37, 0.49, 10.84], [7.21, 4.33, 7.2], [4.76, 4.4, 1.05], [7.75, 0.46, 10.1], [10.84, 5.68, 1.47], [7.26, 6.97, 8.7], [8.78, 10.75, 1.41], [7.02, 1.67, 7.46]], "Ta": [[4.13, 11.07, 1.97], [10.19, 0.69, 6.31], [0.18, 7.55, 9.15], [3.55, 1.2, 9.46], [4.19, 4.78, 6.02], [0.62, 0.97, 0.38], [3.52, 7.43, 7.68], [3.39, 4.73, 2.52], [7.44, 6.38, 6.84], [0.12, 9.38, 2.92], [1.41, 1.58, 3.36], [6.48, 2.63, 2.73], [9.98, 8.41, 5.64], [8.26, 3.74, 5.62], [8.08, 7.18, 10.35], [6.56, 3.23, 8.66], [9.92, 9.92, 0.11], [6.11, 6.05, 1.41], [8.43, 11.1, 3.28], [1.07, 6.53, 1.27], [1.81, 2.14, 6.33], [6.21, 0.66, 11.2], [1.04, 3.7, 9.35], [3.93, 5.05, 10.52]]}}, "density": {"method": "The volume that VASP's r²SCAN+rVV10 gave after the learned potential's quench.", "known_error": "It was 4% from the measured density (root mean square) in 45 oxide glasses and dense films.", "g_per_cm3": 7.26}, "thermal_conductivity": {"method": "Calculated by the harmonic theory of Allen and Feldman, in r²SCAN+rVV10 without spin, by our plane-wave PAW DFT code. That relaxed the cell's atoms again at its volume, to 0.003 eV/Å, and found its force constants by perturbation theory, at 500 eV and Γ. They were interpolated to 4×4×4 wavevectors, with the long-ranged forces of the Born charges. A mode's diffusivity sums its couplings to the others by the heat flux, and we gave that sum's delta function a Gaussian's standard deviation of 1 meV, which is four spacings of the lower half of the modes. The modes have Bose–Einstein statistics, and the structure is frozen at every temperature. Anharmonicity, the long free paths of sound waves, any electrons' heat and a film's interfaces are left out.", "known_error": "It usually reads low, and it failed its check on films. For about 55 bulk oxide glasses at room temperature, it gave a median 0.8 of the measured value, and 0.65 to 1.1 for eight in ten. About a quarter of those were measured as diffusivities, which we multiplied by our own heat capacities. For 19 oxide and nitride films the median was 0.8 too, but that range was 0.5 to 1.6, and it predicted the changes between one laboratory's films no better than assuming none. In–Zn and In–Ga–Zn oxides read 0.45 to 0.75, and no oxide of Hf or Zr could be checked. Other temperatures are nearly unchecked, and the cold values can be much lower still, as Si₃N₄'s was at 100 K.", "at_300_k_w_per_m_k": 0.61, "along_x_y_and_z_at_300_k_w_per_m_k": [0.542, 0.626, 0.661], "by_temperature_w_per_m_k": {"100 K": 0.321, "150 K": 0.43, "200 K": 0.508, "250 K": 0.566, "300 K": 0.61, "400 K": 0.666, "500 K": 0.699, "600 K": 0.72}}, "dielectric_response": {"method": "Perturbation theory in r²SCAN+rVV10 by our DFT code, on a shifted 2×2×2 mesh, with the ions' part from the harmonic modes at Γ. One soft mode can dominate that part in a cell.", "known_error": "These weren't themselves checked against measurements. In 356 oxide cells both constants were a median 2% above those of a method in VASP, whose static constant erred by about 25% against measured oxides. That one was 1.6 to 1.8 times too high for five of nine films with much La or Zr, and only 0.4 to 0.6 of the four highest measured constants, those of Nb₂O₅, SrTa₂O₆, LaLuO₃ and a bismuth borate.", "electronic_dielectric_constant": 4.07, "static_dielectric_constant": 17.5, "mean_born_charges_e": {"Ba": 2.94, "Ge": 3.78, "O": -2.36, "Ta": 5.95}}, "run_times": ["r²SCAN+rVV10 relaxation, perturbation theory with a field and Allen–Feldman sums in our DFT code (104 atoms): 709 s on 16 vCPUs (AMD EPYC)."]}